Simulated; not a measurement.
{"formula": "Ba2GaZrSe5", "space_group": "Cmc2_1", "property": "Bader charges", "method": {"name": "r²SCAN+rVV10, with Bader's analysis of the density", "program": "our DFT code", "known_error": "In our tests on over 100 crystals, our DFT code's and VASP's mean charges of an element differed by 0.01 e in the median, and by about 0.3 e at most, in perchlorates, where our DFT code's match a calculation with all the electrons."}, "notes": ["Sites are numbered by element in the order of the structure's list, and are given only where an element's atoms differ by 0.05 e or more.", "A Bader charge is not an oxidation state: in a salt it's usually smaller, and in an alloy it also counts how the atoms share the space.", "Our own script averages the atoms' charges, and gives any maximum of the density on a bond between two like atoms of a non-metal or metalloid to those atoms.", "Electrons between the atoms, as in an electride, count as an atom's unless the density has a maximum there."], "structure": {"cell": {"a": 4.214, "b": 18.397, "c": 12.997}, "sites": [["Ba", "4a", 0, 0.1201, 0], ["Ba", "4a", 0, 0.1317, 0.3766], ["Ga", "4a", 0, 0.4441, 0.2534], ["Zr", "4a", 0, 0.2066, 0.6715], ["Se", "4a", 0, 0.0509, 0.6546], ["Se", "4a", 0, 0.2949, 0.0352], ["Se", "4a", 0, 0.3117, 0.3149], ["Se", "4a", 0, 0.3471, 0.6857], ["Se", "4a", 0, 0.5017, 0.4169]], "relaxed_in": "r²SCAN+rVV10", "starting_structure": "a calculated one from the Alexandria database"}, "values": {"mean_charges_e": {"Ba": 1.44, "Ga": 0.92, "Zr": 1.91, "Se": -1.14}, "charges_of_unlike_sites_e": {"Se1": -0.91, "Se2": -1.26, "Se3": -1.21, "Se4": -1.24, "Se5": -1.09}, "mean_basin_volumes_Å3": {"Ba": 26.5, "Ga": 15.5, "Zr": 15.1, "Se": 33.7}}, "ground_state": {"method": "r²SCAN+rVV10", "program": "our DFT code", "energy_above_hull_meV_per_atom": 70, "magnetic_order": "none"}, "run_times": {"this_property": ["Our DFT code, r²SCAN+rVV10 single point with Bader charges (18 atoms, 180 k-points): 61 s on 16 vCPUs (AMD EPYC)."]}}